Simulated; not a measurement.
{"formula": "AgScF4", "space_group": "P2_1/c", "property": "lattice thermal conductivity", "of": {"temperature_K": 300}, "method": {"name": "the phonons' Boltzmann equation with three-phonon, four-phonon and isotope scattering, and wave-like tunnelling between branches, on forces from r²SCAN", "program": "The DFT code, phono3py 4.13 and FourPhonon 1.3, with our own scripts for the force constants", "known_error": "In our tests near 300 K, some in PBEsol, crystals that were too anharmonic for this method or had imaginary modes came out at 0.3 to 4 times the measured value."}, "notes": ["The crystal is taken as perfectly ordered, and any mixing of its elements on one kind of site, as in a solid solution, would usually lower the conductivity, and greatly if their masses differ widely.", "Wavevectors q are in the reciprocal axes of the conventional cell.", "The remaining notes are on the crystal's structure and ground state.", "r²SCAN puts Cu's and Ag's filled d levels too high, so such a compound's gap is typically 1 to 2 eV too narrow, and can close."], "caution": "Some of these results are doubtful; see the notes after them.", "structure": {"cell": {"a": 5.923, "b": 5.212, "c": 5.621, "beta": 99.41}, "sites": [["Ag", "2a", 0, 0, 0], ["Sc", "2d", 0.5, 0, 0.5], ["F", "4e", 0.1905, 0.1426, 0.3977], ["F", "4e", 0.3978, 0.6931, 0.2809]], "relaxed_in": "r²SCAN", "starting_structure": "a calculated one from the Open Quantum Materials Database"}, "values": {"conductivity_W_per_m_K": null}, "ground_state": {"method": "r²SCAN", "program": "dft", "energy_above_hull_meV_per_atom": 25, "magnetic_order": "none"}, "notes_on_the_results": {"notes": ["The conductivity isn't settled, since at 300 K the calculated widths of its phonons are on average 20.2% of their frequencies, counting none as over 100%, and we trust this perturbation theory only up to 8%. Without four-phonon scattering, whose calculated rates are unsure once they are so high, the mean width would be 10.3%. The fitted force constants give no imaginary phonon.", "The solution itself came to 1.11 W/(m K), as a mean over directions. That and the figures below may be far off, and count as no values. In our tests, crystals that were too anharmonic mostly came out at 0.4 to 0.9 times their measured conductivities, but CuI at 4 times. The force constants were fitted to the forces in 118 randomly displaced supercells, with Born charges found by perturbation theory with r²SCAN.", "By direction, the solution came to 0.71 W/(m K) along a, 1.24 along b and 1.37 along c.", "The heat capacity is 2.53 MJ/(m³ K). In displacements as large as classical thermal motion's, the cubic forces are 24% of the harmonic ones. The strongest bonds set that figure, which says little of a loosely held atom. Over all the modes, most of which carry little heat, the phonons' widths are on average 20.2% of their frequencies, and would be 10.3% without four-phonon scattering. Four-phonon collisions make 26% of the scattering of those that carry the heat.", "Half of the heat is carried by phonons below 279 cm⁻¹, and nine tenths below 458, in a spectrum that reaches 627. Half is carried by free paths of over 0.69 nm, in modes that hold 8.7% of the heat capacity. Half is carried by phonons that are faster than 2.3 km/s, and half by those that live longer than 0.25 ps. These medians follow whichever modes still carry the heat, so more scattering can raise them.", "By frequency, in steps of 100 cm⁻¹ from zero, the shares of the heat are 21, 20, 11, 33, 6 and 7%, with 1% above 600. By branch, counted from the lowest at each wavevector, the first 6 carry 1, 1, 1, 4, 4 and 3%, and the other 30 together 86%.", "These are the 8 modes with the largest shares of the heat on this mesh of 729 wavevectors, each with its number of equivalent wavevectors, its frequency, speed and lifetime, and their joint share: branch 2 at q = (1/9, 0, 0), ×2, 14 cm⁻¹, 1.9 km/s, 5.7 ps, 0.5%; branch 5 at q = (0, 1/9, 1/9), ×4, 47 cm⁻¹, 3.4 km/s, 0.86 ps, 0.4%; branch 1 at q = (0, 1/9, 0), ×2, 15 cm⁻¹, 1.9 km/s, 4.2 ps, 0.4%; branch 5 at q = (1/9, 1/9, −1/9), ×4, 55 cm⁻¹, 3.1 km/s, 0.65 ps, 0.2%; branch 32 at q = (0, 0, 1/9), ×2, 471 cm⁻¹, 10 km/s, 0.22 ps, 0.2%; branch 27 at q = (5/9, 2/9, −1/3), ×4, 337 cm⁻¹, 5.8 km/s, 0.27 ps, 0.2%; branch 27 at q = (4/9, 2/9, −1/3), ×4, 336 cm⁻¹, 5.7 km/s, 0.27 ps, 0.2%; branch 27 at q = (4/9, 1/3, −2/9), ×4, 338 cm⁻¹, 5.8 km/s, 0.26 ps, 0.2%. The modes nearest Γ also stand for the longer waves that the mesh misses, so their shares, and those of the lowest frequencies, depend on the mesh. The four-phonon rates are sampled at random, so the lifetime and share of a mode that is scattered mostly that way can be far off.", "It would be 24% higher without four-phonon scattering, the same with one isotope of each element, and the same by relaxation times. Tunnelling between modes gives 56% of it, or 0.61 W/(m K), which is left out of the shares of the heat above. In grains of 100 nm, whose walls scatter every phonon, it is 1.10 W/(m K), or 99% as much. That includes 0.62 W/(m K) of tunnelling, which was calculated again with the walls' scattering added to the modes' widths. Of the heat in those grains, tunnelling aside, half is carried below 279 cm⁻¹ and nine tenths below 460, and the lowest three branches carry 3%. With tunnelling, the conductivity within such a grain is 0.71 W/(m K) along a, 1.24 along b and 1.36 along c. Tunnelling isn't calculated again for the mean values without four-phonon scattering and with one isotope of each element, but is held at 0.61 W/(m K).", "By the fitted force constants, the lowest optical mode at Γ is 22 cm⁻¹, with 88% of its kinetic energy on Ag; and the lowest mode of the waves that double the cell, at q = (1/2, 1/2, 1/2), is 12 cm⁻¹, with 96% of its kinetic energy on Ag. Under 40 cm⁻¹ the fit can be off by tens of cm⁻¹, and can hide a weak instability. A mode can be low because its atoms are heavy, so these shares needn't show which atom is held most loosely.", "At 300 K its phonons are strongly damped. Heat then also shifts their frequencies, which is left out, and can change the value by a third or more.", "A separate calculation of its harmonic spectrum, by frozen waves, found no imaginary mode at its own wavevectors."]}, "run_times": {"this_property": ["Drawing of randomly displaced supercells: 1 s on 4 vCPUs (AMD EPYC).", "r²SCAN single point, 26 runs: from 6 s to 18 s (both of those: 60 atoms, 6 k-points) on 16 vCPUs, summing to 4.7 min.", "r²SCAN single point, 96 runs: from 6 s (36 atoms, 4 k-points) to 38 s (60 atoms, 4 k-points) on 4 vCPUs, summing to 27 min.", "r²SCAN DFPT permittivity and Born charges with their ground state (12 atoms, 90 k-points, further k-points of its own for the field's response): 20 s on 16 vCPUs (Intel Xeon).", "phono3py and FourPhonon, phonon Boltzmann transport with three-phonon scattering and randomly sampled four-phonon processes, after a fit of force constants to given forces (12 atoms, 729 three-phonon q-points): 6.8 min on 16 vCPUs (AMD EPYC).", "Together these used 4.9 vCPU-hours."]}}